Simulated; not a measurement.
{"formula": "Cr8Fe", "space_group": "I4/mmm", "property": "altermagnetism and spin splitting", "method": {"name": "r²SCAN", "program": "dft", "known_error": "Its classing of a given order agreed with a second analysis for all 137 antiferromagnets in our tests, so it is as sure as the calculated order and structure."}, "notes": ["The remaining notes are on the crystal's structure and ground state.", "r²SCAN puts the magnetic metals Cr, Fe and Co too low in energy beside many of their compounds, so one that has been made can seem unstable, most of all where that element is among its competing phases.", "r²SCAN can give a metal moments that are too large, or that the real one lacks, and can choose the wrong order."], "structure": {"cell": {"a": 8.792, "c": 2.95}, "sites": [["Cr", "8h", 0.3348, 0.3348, 0], ["Cr", "8i", 0.3307, 0, 0], ["Fe", "2a", 0, 0, 0]], "relaxed_in": "r²SCAN", "starting_structure": "a calculated one from the Alexandria database"}, "values": {"is_altermagnet": false, "largest_spin_moment_within_a_sphere_μB": 2.46}, "ground_state": {"method": "r²SCAN", "program": "dft", "energy_above_hull_meV_per_atom": 96, "magnetic_order": "antiferromagnetic"}, "notes_on_the_results": {"notes": ["In the calculated order, spins are opposed in all of the Cr1–Cr2 pairs at 2.53 Å and in all of the Cr2–Cr2 pairs at 2.57 Å. An element's sites are numbered as they come in the structure. The real crystal's pattern can be another.", "It isn't an altermagnet, since a translation takes one spin's atoms to the other's, which makes the two spins' bands the same at every k-point. None of the orders that were searched is one."]}}